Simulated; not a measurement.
{"formula": "Na2Cu2ThSe4", "space_group": "C2/m", "property": "band gap", "method": {"name": "HSE06, without phonons or spin–orbit coupling, but for the values that name the coupling", "program": "dft", "known_error": "In our tests on 80 compounds of Cu or Ag, HSE06 missed the measured gap by 0.35 eV on average, and was usually too narrow."}, "notes": ["The change that spin–orbit coupling makes to the gap is from HSE06 made self-consistent with it."], "values": {"band_gap_eV": 1.5, "gap_type": "direct", "valence_top_at": "Γ", "conduction_bottom_at": "Γ", "least_direct_gap_eV": 1.5, "band_gap_with_spin_orbit_eV": 1.49, "least_direct_gap_with_spin_orbit_eV": 1.49}, "structure": {"cell": {"a": 14.75, "b": 4.07, "c": 7.648, "beta": 113.65}, "sites": [["Na", "4i", 0.1353, 0, 0.5722], ["Cu", "4i", 0.3136, 0, 0.0035], ["Th", "2a", 0, 0, 0], ["Se", "4i", 0.2137, 0, 0.205], ["Se", "4i", 0.4836, 0, 0.2568]], "relaxed_in": "r²SCAN", "starting_structure": "a calculated one from the Alexandria database"}, "ground_state": {"method": "r²SCAN", "program": "dft", "energy_above_hull_meV_per_atom": 25, "band_gap_eV": 1.0, "band_gap_with_spin_orbit_eV": 1.0, "magnetic_order": "none"}, "run_times": {"this_property": ["HSE06 single point with band energies (9 atoms, 80 k-points, bands at 2 k-points): 49 s on 16 vCPUs (Intel Xeon).", "HSE06 single point (9 atoms, 20 k-points): 14 s on 16 vCPUs (Intel Xeon).", "HSE06+SOC single point (9 atoms, 20 k-points): 1.7 min on 16 vCPUs (Intel Xeon).", "Together these used 43 vCPU-minutes."]}}